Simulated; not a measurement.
{"formula": "CaS", "space_group": "Fm-3m", "property": "surface energy and band edges", "of": {"face": "(2 1 0)", "termination": "half a plane of CaS, with CaS at 1.27 Å beneath it as cut"}, "method": {"name": "r²SCAN on a slab, with HSE06 for the band edges that are marked so", "program": "dft", "known_error": "In our tests on ten faces, ionisation energies were on average 0.4 eV off in HSE06 and 0.8 in r²SCAN, and up to 1.1 and 1.7 too low (MgO), and seven faces' affinities 0.3 and 0.4 eV off on average, and up to 0.9 and 1.2; the surface energy is untested."}, "notes": ["The band edges are the crystal's own, and leave out the face's states in the gap.", "The cut leaves half of one plane on each side, and a face that ends in a whole plane can have very different values.", "The cut breaks 16.5 Ca–S (2.85 Å) bonds per nm², for the two new faces together.", "The slab is bare and stoichiometric. A learned potential (PET-OMat) chose its cut and starting positions, from which r²SCAN relaxed it, with its middle held. A reconstruction may have been missed.", "The remaining notes are on the crystal's structure and ground state.", "The gap in r²SCAN is typically 20 to 30% too narrow, by our tests."], "structure": {"cell": {"a": 5.696}, "sites": [["Ca", "4a", 0, 0, 0], ["S", "4b", 0.5, 0.5, 0.5]], "relaxed_in": "r²SCAN", "starting_structure": "a measured one from the Crystallography Open Database", "slab": {"atoms": 64, "thickness_A": 20.4, "surface_cell": {"a": 5.7, "b": 12.74, "gamma": 90.0}}}, "values": {"surface_energy_J_per_m2": 0.85, "ionisation_energy_eV": 5.12, "electron_affinity_eV": 2.32, "ionisation_energy_hse06_eV": 5.47, "electron_affinity_hse06_eV": 2.06, "gap_at_face_eV": 2.63, "filled_surface_states_above_valence_top_eV": 0.17, "tensile_surface_stress_averaged_over_directions_N_per_m": 0.7, "outer_atoms_move_out_from_slab_middle_A": {"Ca": -0.12, "S": 0.04}}, "ground_state": {"method": "r²SCAN", "program": "dft", "energy_above_hull_meV_per_atom": 0, "magnetic_order": "none"}, "notes_on_the_results": {"notes": ["Another cut of this face gives 0.82 J/m²."]}, "run_times": {"this_property": ["The learned potential PET-OMat, first guess at the structure, which DFT may not use (2 atoms): 7 s on 4 vCPUs (AMD EPYC).", "The learned potential PET-OMat, screening and relaxations of candidate slabs, 3 runs (at most 128 atoms): from 20 s (1 face) to 32 s (7 faces) on 16 vCPUs (AMD EPYC), summing to 77 s.", "r²SCAN relaxation in a fixed cell, 3 runs (cell with vacuum): from 12 s (10 atoms, 16 k-points, 3 steps) to 25 s (16 atoms, 12 k-points, 4 steps) on 4 vCPUs (AMD EPYC), summing to 52 s.", "r²SCAN relaxation in a fixed cell, 7 runs (cell with vacuum): from 11 s (22 atoms, 12 k-points, 4 steps) to 35 s (64 atoms, 6 k-points, 4 steps) on 16 vCPUs (AMD EPYC), summing to 2.1 min.", "r²SCAN single point, 16 runs: from 5 s (10 atoms, 9 k-points, cell with vacuum) to 53 s (32 atoms, 12 k-points, cell with vacuum) on 4 vCPUs (AMD EPYC), summing to 4.9 min.", "r²SCAN single point, 4 runs (cell with vacuum): from 13 s (32 atoms, 16 k-points) to 31 s (64 atoms, 8 k-points) on 16 vCPUs (AMD EPYC), summing to 85 s.", "r²SCAN single point with band energies, 3 runs: from 4 s (2 atoms, 6×6×6 k-mesh, bands at 1 k-point) to 22 s (14 atoms, 25 k-points, bands at 23 k-points, cell with vacuum) on 4 vCPUs (AMD EPYC), summing to 30 s.", "r²SCAN single point with band energies, 4 runs (cell with vacuum): from 17 s (22 atoms, 20 k-points, bands at 33 k-points) to 90 s (64 atoms, 8 k-points, bands at 18 k-points) on 16 vCPUs (AMD EPYC), summing to 3.1 min.", "HSE06 single point (2 atoms, 6×6×6 k-mesh): 16 s on 16 vCPUs (Intel Xeon).", "HSE06 single point, 5 runs (cell with vacuum): from 7 s (10 atoms, 9 k-points) to 47 s (48 atoms, 3 k-points) on 16 vCPUs (AMD EPYC), summing to 2.4 min.", "Together these used 3.2 vCPU-hours.", "These runs were for 5 cuts of its faces together."]}}